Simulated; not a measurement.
{"material": "Ca₂In on Ga₂AsP(110)", "family": "metallic compounds on III–V and II–VI semiconductors", "design": {"semiconductor": "Ga2AsP", "face": "(110)", "contact": "Ca2In"}, "name": "Ca₂In on Ga₂AsP(110)", "semiconductor": "Ga2AsP", "semiconductor_face": "(110)", "contact": "Ca2In", "contact_structure": "relaxed from COD 7222694", "contact_space_group": "Pnma", "spin": "none, so any magnetic order is left out", "terminating_element": null, "segregated_element": null, "method": "Periodic cells of alternating semiconductor and contact, each with two interfaces and its own orientation of the contact, which takes the strain. The learned potential PET-MAD chose each cell's endings and arrangement. Our DFT code then relaxed all but the semiconductor's middle in r²SCAN (PAW, 480 eV). That build's own runs of the bulk crystals set its energies and levels against tables of the crystals' lattices, energies of formation and HSE06 band edges. Those tables and the comparison with measurements were made beforehand, with older builds of our DFT code. The potential searched cell 2 twice, on slabs with 6 and with 12 Å of the contact, and the first structure was kept unless the second was over 0.02 J/m² lower by that potential. A barrier joins r²SCAN's Fermi level to the bulk's HSE06 band edges through the electrostatic potential in that middle, with spin–orbit coupling in the valence edge. It and the interface energy are means of the cell's two interfaces. The interface energy is against the bulk semiconductor and the strained contact, whose strain energy is the learned potential's, at the chemical potentials given, which are in the middle of any range that is left free, and against the pure element for any added atoms. That with no reservoir has each cell at the potentials that favour it least, of those that the two crystals allow with the difference between the two mixed elements held as given. A relaxation has settled once its forces are under 0.12 eV/Å and the next step promises under 0.03 eV, or once they are under 0.35 eV/Å and two steps have gained under 0.03 eV.", "check_against_measurements": {"summary": "This method failed its comparison with measurements on such contacts. Against 47 published barriers of cleanly laid contacts on III–V crystals, nearly all pure metals and two on an antimony-covered face, it was 0.30 eV off (root mean square), and 0.19 eV too low on average. The difference between two contacts on one crystal was 0.22 eV off, which is worse than the 0.17 eV of predicting none, though the difference between two semiconductors under one metal did beat that. These compounds, the ordered alloys and interface energies are unchecked. So these values are this method's, and aren't known to be a real contact's.", "properties": {}}, "notes": ["arsenic's chemical potential is against its layers as r²SCAN relaxed them, which lie much further apart than in grey arsenic", "every interface is clean and at 0 K; the search lets the outer 3 to 4 Å of each crystal mix, which for a reactive metal can take up most or all of the contact, as that may be only 11 Å thick", "the search is short and can miss the lowest arrangement, and the barriers have no image lowering or band bending", "the k-mesh is shifted to leave out the zone's centre, so states at a band's very edge aren't sampled; a negative barrier means that the Fermi level lies in the band, and its size is rough", "VASP supplied the band edges' small steps from the k-mesh to the true extrema, and the spin–orbit shift", "the two mixed elements' chemical potentials differ as the energies of formation of GaAs and GaP do, or as nearly as the contact allows", "Ga₂AsP is an ordered crystal, which stands for the alloy with equal parts"], "caution": "Some of these results are doubtful; see the notes after them.", "electron_barrier_eV": 1.12, "hole_barrier_eV": 0.69, "hse06_band_gap_eV": 1.81, "interface_energy_J_per_m2": -0.96, "interface_energy_with_no_reservoir_J_per_m2": -0.54, "values_are": "means over the cells", "cells_without_a_result": 0, "barrier_standard_error_eV": 0.09, "barrier_standard_error_is": "from the difference between a cell's two interfaces", "chemical_potentials_against_the_elements_eV": {"Ga": -0.44, "As": -0.44, "P": -0.59, "Ca": -0.35, "In": -0.7}, "cells": [{"contact_face": "(101)", "contact_strains_percent": [3.5, -3.9], "area_angstrom2": 65.6, "formula": "As22Ca22Ga36In8P18", "electron_barrier_eV": 1.12, "hole_barrier_eV": 0.69, "interface_energy_J_per_m2": -1.04, "rough_electron_barriers_at_the_semiconductors_upper_and_lower_faces_from_the_field_in_its_middle_eV": [1.28, 0.96], "k_mesh": [6, 2, 1], "largest_force_eV_per_angstrom": 0.082, "relaxation_settled": true, "thickest_mixed_layer_angstrom": 4.8, "contact_atoms": 30, "contact_atoms_over_3.6_angstrom_from_the_semiconductors": 8, "structure_from_the_learned_potential": {"lattice_angstrom": [[0.0, 5.561, 0.0], [-11.791, 0.0, 0.0], [4.269, -2.86, 38.935]], "species": ["As", "In", "Ca", "Ca", "As", "Ga", "Ca", "Ca", "Ca", "As", "As", "Ga", "In", "P", "P", "P", "Ga", "Ga", "Ga", "Ga", "Ga", "Ga", "As", "As", "As", "Ga", "P", "Ga", "P", "Ga", "P", "As", "Ga", "As", "Ga", "As", "Ga", "Ga", "P", "Ga", "P", "Ga", "P", "As", "Ga", "As", "Ga", "As", "Ga", "Ga", "P", "Ga", "P", "Ga", "P", "As", "Ga", "As", "Ga", "As", "Ga", "Ga", "P", "Ga", "P", "Ga", "P", "As", "As", "As", "Ga", "Ga", "Ga", "Ga", "P", "Ga", "Ga", "P", "P", "Ca", "Ca", "Ca", "As", "Ca", "Ca", "As", "As", "Ga", "Ca", "Ca", "In", "Ca", "Ca", "In", "In", "Ca", "Ca", "Ca", "In", "Ca", "Ca", "In", "Ca", "Ca", "Ca", "In"], "cartesian_positions_angstrom": [[-6.515, 1.136, -16.009], [-9.363, 2.509, -14.919], [-4.066, 4.808, -14.826], [-0.566, 4.45, -14.862], [-1.988, 1.634, -14.652], [-6.561, 2.884, -14.219], [-7.639, 5.625, -13.345], [-3.638, 1.839, -12.29], [-11.747, 1.795, -12.356], [-11.109, 4.587, -12.212], [-4.647, 4.574, -12.02], [-6.398, 2.808, -11.705], [-8.936, 3.484, -11.214], [-1.933, 1.348, -10.011], [-5.934, 1.43, -9.785], [-9.799, 1.491, -9.75], [-3.951, 5.539, -9.853], [0.042, 5.526, -9.911], [-7.904, 5.613, -9.761], [-1.945, 2.649, -7.986], [-5.925, 2.758, -7.818], [-9.815, 2.75, -7.754], [-3.914, 4.121, -7.902], [0.001, 4.146, -7.916], [-7.863, 4.207, -7.776], [-7.85, 0.088, -5.841], [-9.843, 1.369, -5.859], [-3.904, 0.025, -5.918], [-5.872, 1.386, -5.892], [-0.027, 0.03, -5.917], [-1.964, 1.399, -5.938], [-7.861, 4.171, -3.931], [-9.826, 2.732, -3.931], [-3.93, 4.171, -3.931], [-5.896, 2.732, -3.931], [0.0, 4.171, -3.931], [-1.965, 2.732, -3.931], [-7.861, 0.049, -1.965], [-9.826, 1.39, -1.965], [-3.93, 0.049, -1.965], [-5.896, 1.39, -1.965], [0.0, 0.049, -1.965], [-1.965, 1.39, -1.965], [-7.861, 4.171, 0.0], [-9.826, 2.732, 0.0], [-3.93, 4.171, 0.0], [-5.896, 2.732, 0.0], [0.0, 4.171, 0.0], [-1.965, 2.732, 0.0], [-7.861, 0.049, 1.965], [-9.826, 1.39, 1.965], [-3.93, 0.049, 1.965], [-5.896, 1.39, 1.965], [0.0, 0.049, 1.965], [-1.965, 1.39, 1.965], [-7.861, 4.171, 3.931], [-9.826, 2.732, 3.931], [-3.93, 4.171, 3.931], [-5.896, 2.732, 3.931], [0.0, 4.171, 3.931], [-1.965, 2.732, 3.931], [-7.879, 0.047, 5.904], [-9.838, 1.394, 5.913], [-3.926, 0.053, 5.894], [-5.906, 1.38, 5.869], [0.003, 0.03, 5.922], [-1.954, 1.381, 5.872], [-3.916, 4.2, 7.863], [-7.878, 4.158, 7.886], [-0.01, 4.156, 7.917], [-5.872, 2.778, 7.773], [-1.988, 2.723, 7.82], [-9.847, 2.682, 7.917], [-3.912, 5.562, 9.942], [-5.8, 1.458, 9.712], [-7.702, 5.499, 9.933], [-0.217, 5.61, 9.871], [-2.019, 1.479, 9.794], [-9.876, 1.443, 9.947], [-7.624, 2.659, 11.369], [-3.467, 3.163, 11.495], [-9.814, 4.95, 11.853], [-0.744, 4.569, 12.245], [-5.657, 0.287, 12.392], [-0.418, 1.814, 12.586], [-5.613, 3.231, 13.581], [-8.973, 1.31, 13.857], [-3.585, 1.49, 14.252], [-8.198, 4.166, 14.995], [-3.896, 4.372, 15.679], [-1.63, 1.938, 16.063], [-6.504, 1.504, 15.756], [-0.091, 4.704, 15.251], [-10.1, 1.786, 16.34], [-6.341, 4.332, 17.872], [-3.975, 1.433, 18.297], [-9.709, 4.378, 18.357], [-12.011, 1.492, 18.834], [-1.761, 4.269, 18.386], [-7.519, 1.576, 19.151], [-4.319, 4.142, 20.591], [-9.913, 1.546, 21.117], [-11.435, 4.348, 21.646], [-2.46, 1.172, 21.987], [-7.826, 4.309, 21.777], [-5.681, 1.476, 21.775]]}, "structure_relaxed_in_r2scan": {"lattice_angstrom": [[0.0, 5.561, 0.0], [-11.791, 0.0, 0.0], [4.215, -2.879, 38.968]], "species": ["As", "In", "Ca", "Ca", "As", "Ga", "Ca", "Ca", "Ca", "As", "As", "Ga", "In", "P", "P", "P", "Ga", "Ga", "Ga", "Ga", "Ga", "Ga", "As", "As", "As", "Ga", "P", "Ga", "P", "Ga", "P", "As", "Ga", "As", "Ga", "As", "Ga", "Ga", "P", "Ga", "P", "Ga", "P", "As", "Ga", "As", "Ga", "As", "Ga", "Ga", "P", "Ga", "P", "Ga", "P", "As", "Ga", "As", "Ga", "As", "Ga", "Ga", "P", "Ga", "P", "Ga", "P", "As", "As", "As", "Ga", "Ga", "Ga", "Ga", "P", "Ga", "Ga", "P", "P", "Ca", "Ca", "Ca", "As", "Ca", "Ca", "As", "As", "Ga", "Ca", "Ca", "In", "Ca", "Ca", "In", "In", "Ca", "Ca", "Ca", "In", "Ca", "Ca", "In", "Ca", "Ca", "Ca", "In"], "cartesian_positions_angstrom": [[-6.509, 1.153, -16.032], [-9.323, 2.322, -15.033], [-4.014, 4.779, -14.832], [-0.513, 4.482, -14.835], [-1.987, 1.658, -14.658], [-6.546, 2.882, -14.27], [-7.538, 5.612, -13.301], [-3.619, 1.832, -12.273], [-11.724, 1.784, -12.363], [-11.199, 4.557, -12.128], [-4.632, 4.554, -12.024], [-6.409, 2.801, -11.749], [-8.943, 3.499, -11.237], [-1.947, 1.354, -9.99], [-5.953, 1.423, -9.803], [-9.819, 1.511, -9.744], [-3.978, 5.542, -9.849], [0.027, 5.546, -9.883], [-7.937, 5.621, -9.787], [-1.955, 2.658, -7.98], [-5.938, 2.747, -7.833], [-9.821, 2.757, -7.759], [-3.927, 4.123, -7.896], [-0.009, 4.16, -7.892], [-7.869, 4.211, -7.79], [-7.852, 0.081, -5.85], [-9.841, 1.375, -5.858], [-3.913, 0.029, -5.919], [-5.878, 1.388, -5.89], [-0.029, 0.045, -5.908], [-1.971, 1.406, -5.932], [-7.861, 4.171, -3.931], [-9.826, 2.732, -3.931], [-3.93, 4.171, -3.931], [-5.896, 2.732, -3.931], [0.0, 4.171, -3.931], [-1.965, 2.732, -3.931], [-7.861, 0.049, -1.965], [-9.826, 1.39, -1.965], [-3.93, 0.049, -1.965], [-5.896, 1.39, -1.965], [0.0, 0.049, -1.965], [-1.965, 1.39, -1.965], [-7.861, 4.171, 0.0], [-9.826, 2.732, 0.0], [-3.93, 4.171, 0.0], [-5.896, 2.732, 0.0], [0.0, 4.171, 0.0], [-1.965, 2.732, 0.0], [-7.861, 0.049, 1.965], [-9.826, 1.39, 1.965], [-3.93, 0.049, 1.965], [-5.896, 1.39, 1.965], [0.0, 0.049, 1.965], [-1.965, 1.39, 1.965], [-7.861, 4.171, 3.931], [-9.826, 2.732, 3.931], [-3.93, 4.171, 3.931], [-5.896, 2.732, 3.931], [0.0, 4.171, 3.931], [-1.965, 2.732, 3.931], [-7.873, 0.056, 5.9], [-9.831, 1.399, 5.903], [-3.923, 0.055, 5.894], [-5.898, 1.382, 5.866], [0.006, 0.05, 5.914], [-1.955, 1.386, 5.867], [-3.907, 4.218, 7.859], [-7.868, 4.166, 7.866], [-0.004, 4.156, 7.888], [-5.859, 2.776, 7.779], [-1.987, 2.731, 7.815], [-9.837, 2.694, 7.903], [-3.889, 5.545, 9.98], [-5.786, 1.454, 9.717], [-7.667, 5.482, 9.926], [-0.197, 5.602, 9.833], [-1.998, 1.485, 9.79], [-9.869, 1.452, 9.944], [-7.609, 2.66, 11.343], [-3.475, 3.132, 11.54], [-9.793, 4.976, 11.858], [-0.725, 4.604, 12.244], [-5.627, 0.272, 12.389], [-0.372, 1.852, 12.416], [-5.661, 3.236, 13.6], [-8.954, 1.338, 13.848], [-3.565, 1.501, 14.258], [-8.244, 4.166, 15.029], [-3.942, 4.358, 15.725], [-1.641, 2.021, 16.038], [-6.492, 1.508, 15.762], [-0.145, 4.747, 15.197], [-10.054, 1.675, 16.366], [-6.363, 4.36, 17.907], [-3.964, 1.424, 18.302], [-9.713, 4.35, 18.389], [-12.011, 1.439, 18.818], [-1.805, 4.174, 18.591], [-7.524, 1.586, 19.175], [-4.37, 4.12, 20.618], [-9.933, 1.543, 21.109], [-11.458, 4.323, 21.654], [-2.433, 1.174, 21.922], [-7.882, 4.282, 21.778], [-5.669, 1.479, 21.844]]}}, {"contact_face": "(010)", "contact_strains_percent": [-2.9, -5.8], "area_angstrom2": 65.6, "formula": "As21Ca22Ga38In9P21", "electron_barrier_eV": 1.17, "hole_barrier_eV": 0.63, "interface_energy_J_per_m2": -0.97, "rough_electron_barriers_at_the_semiconductors_upper_and_lower_faces_from_the_field_in_its_middle_eV": [1.39, 0.96], "k_mesh": [4, 4, 1], "largest_force_eV_per_angstrom": 0.051, "relaxation_settled": true, "thickest_mixed_layer_angstrom": 3.9, "contact_atoms": 31, "contact_atoms_over_3.6_angstrom_from_the_semiconductors": 9, "structure_from_the_learned_potential": {"lattice_angstrom": [[3.93, 5.561, 0.0], [-7.861, 5.561, 0.0], [-1.032, 1.097, 40.869]], "species": ["In", "In", "Ca", "Ca", "Ca", "Ca", "As", "In", "Ca", "As", "In", "Ca", "Ca", "Ca", "As", "Ca", "Ga", "P", "P", "P", "Ga", "Ga", "Ga", "Ga", "Ga", "Ga", "As", "As", "As", "Ga", "P", "Ga", "P", "Ga", "P", "As", "Ga", "As", "Ga", "As", "Ga", "Ga", "P", "Ga", "P", "Ga", "P", "As", "Ga", "As", "Ga", "As", "Ga", "Ga", "P", "Ga", "P", "Ga", "P", "As", "Ga", "As", "Ga", "As", "Ga", "Ga", "P", "Ga", "P", "Ga", "P", "As", "As", "As", "Ga", "Ga", "Ga", "P", "Ga", "Ga", "Ga", "P", "P", "Ga", "As", "Ga", "Ga", "As", "Ca", "As", "Ga", "P", "Ca", "Ca", "Ca", "Ca", "P", "In", "P", "Ca", "Ca", "In", "Ca", "In", "Ca", "In", "Ca", "In", "Ca", "Ca", "Ca"], "cartesian_positions_angstrom": [[-1.912, 1.718, -17.103], [-3.32, 6.246, -16.714], [-1.126, 8.729, -16.945], [-6.526, 6.774, -16.331], [-4.642, 9.53, -16.303], [-0.088, 5.041, -16.17], [-1.744, 6.914, -14.561], [-1.31, 1.083, -14.319], [-2.806, 4.024, -14.405], [1.161, 3.2, -14.168], [-2.485, 9.749, -13.918], [-4.39, 7.08, -13.075], [-0.163, 7.073, -12.166], [2.404, 4.552, -11.827], [-4.237, 4.395, -11.952], [-0.362, 2.641, -11.64], [-2.66, 9.145, -11.211], [-5.858, 7.271, -9.983], [-2.017, 7.083, -9.905], [1.991, 6.742, -9.873], [-0.018, 5.261, -9.985], [-3.998, 5.76, -9.862], [-3.582, 11.106, -9.753], [-1.97, 2.622, -7.929], [-5.871, 8.374, -7.866], [-1.954, 8.298, -7.83], [-3.912, 4.171, -7.97], [-0.055, 4.137, -7.846], [-3.874, 9.781, -7.761], [-3.921, 5.575, -5.934], [-1.964, 6.939, -5.895], [0.011, 0.101, -5.839], [-5.869, 6.972, -5.923], [-0.018, 5.603, -5.887], [1.941, 6.944, -5.9], [-3.93, 4.171, -3.931], [-1.965, 8.293, -3.931], [-3.93, 9.732, -3.931], [-5.896, 8.293, -3.931], [0.0, 4.171, -3.931], [-1.965, 2.732, -3.931], [-3.93, 5.61, -1.965], [-1.965, 6.951, -1.965], [-0.0, 0.049, -1.965], [-5.896, 6.951, -1.965], [0.0, 5.61, -1.965], [1.965, 6.951, -1.965], [-3.93, 4.171, 0.0], [-1.965, 8.293, 0.0], [-3.93, 9.732, 0.0], [-5.896, 8.293, 0.0], [0.0, 4.171, 0.0], [-1.965, 2.732, 0.0], [-3.93, 5.61, 1.965], [-1.965, 6.951, 1.965], [-0.0, 0.049, 1.965], [-5.896, 6.951, 1.965], [0.0, 5.61, 1.965], [1.965, 6.951, 1.965], [-3.93, 4.171, 3.931], [-1.965, 8.293, 3.931], [-3.93, 9.732, 3.931], [-5.896, 8.293, 3.931], [0.0, 4.171, 3.931], [-1.965, 2.732, 3.931], [-3.928, 5.577, 5.925], [-1.979, 6.943, 5.888], [0.003, 0.045, 5.899], [-5.891, 6.938, 5.859], [-0.014, 5.619, 5.899], [1.964, 6.953, 5.904], [-3.91, 9.713, 7.856], [-0.012, 4.201, 7.877], [-3.951, 4.128, 7.908], [-5.92, 8.352, 7.751], [-1.953, 2.736, 7.883], [-1.971, 8.229, 7.89], [-5.924, 7.024, 9.656], [-3.994, 5.628, 9.824], [-3.897, 11.152, 9.817], [-0.039, 5.609, 9.879], [1.985, 6.93, 9.847], [-2.004, 6.951, 9.876], [-5.767, 8.34, 11.595], [-3.658, 9.738, 11.89], [-4.877, 4.806, 11.98], [-1.498, 2.41, 11.92], [0.16, 4.327, 12.001], [-1.899, 7.027, 12.672], [-3.451, 3.256, 13.292], [-0.3, 0.608, 13.32], [-5.754, 6.661, 13.338], [-0.709, 3.456, 14.66], [-4.543, 8.77, 14.653], [-4.432, 5.103, 15.443], [0.543, 6.925, 15.435], [-2.314, 7.035, 15.596], [-0.314, 0.329, 16.049], [1.227, 4.387, 16.538], [-2.756, 8.863, 17.873], [-1.325, 5.483, 17.963], [-4.367, 5.827, 18.938], [0.971, 2.133, 18.167], [-3.259, 3.014, 18.43], [2.065, 5.664, 18.882], [0.342, 5.158, 21.806], [-5.042, 8.488, 21.361], [-6.8, 5.439, 20.815], [-1.128, 2.386, 21.237], [-3.23, 5.299, 21.837], [-1.079, 7.95, 21.015]]}, "structure_relaxed_in_r2scan": {"lattice_angstrom": [[3.93, 5.561, 0.0], [-7.861, 5.561, 0.0], [-1.053, 0.999, 40.856]], "species": ["In", "In", "Ca", "Ca", "Ca", "Ca", "As", "In", "Ca", "As", "In", "Ca", "Ca", "Ca", "As", "Ca", "Ga", "P", "P", "P", "Ga", "Ga", "Ga", "Ga", "Ga", "Ga", "As", "As", "As", "Ga", "P", "Ga", "P", "Ga", "P", "As", "Ga", "As", "Ga", "As", "Ga", "Ga", "P", "Ga", "P", "Ga", "P", "As", "Ga", "As", "Ga", "As", "Ga", "Ga", "P", "Ga", "P", "Ga", "P", "As", "Ga", "As", "Ga", "As", "Ga", "Ga", "P", "Ga", "P", "Ga", "P", "As", "As", "As", "Ga", "Ga", "Ga", "P", "Ga", "Ga", "Ga", "P", "P", "Ga", "As", "Ga", "Ga", "As", "Ca", "As", "Ga", "P", "Ca", "Ca", "Ca", "Ca", "P", "In", "P", "Ca", "Ca", "In", "Ca", "In", "Ca", "In", "Ca", "In", "Ca", "Ca", "Ca"], "cartesian_positions_angstrom": [[-1.918, 1.668, -17.153], [-3.312, 6.245, -16.698], [-1.107, 8.678, -16.914], [-6.506, 6.703, -16.396], [-4.668, 9.498, -16.266], [-0.104, 5.069, -16.143], [-1.78, 6.865, -14.499], [-1.239, 1.133, -14.336], [-2.806, 4.027, -14.367], [1.118, 3.14, -14.182], [-2.431, 9.738, -13.993], [-4.397, 7.066, -13.065], [-0.149, 7.079, -12.175], [2.41, 4.581, -11.902], [-4.293, 4.385, -11.925], [-0.354, 2.627, -11.617], [-2.695, 9.134, -11.259], [-5.863, 7.26, -9.975], [-2.012, 7.08, -9.908], [1.991, 6.735, -9.866], [-0.024, 5.282, -9.964], [-3.99, 5.771, -9.86], [-3.614, 11.103, -9.751], [-1.969, 2.622, -7.928], [-5.871, 8.369, -7.868], [-1.95, 8.288, -7.842], [-3.91, 4.174, -7.965], [-0.054, 4.137, -7.831], [-3.873, 9.774, -7.746], [-3.92, 5.579, -5.932], [-1.96, 6.943, -5.893], [0.016, 0.1, -5.839], [-5.867, 6.974, -5.918], [-0.014, 5.601, -5.885], [1.944, 6.946, -5.896], [-3.93, 4.171, -3.931], [-1.965, 8.293, -3.931], [-3.93, 9.732, -3.931], [-5.896, 8.293, -3.931], [0.0, 4.171, -3.931], [-1.965, 2.732, -3.931], [-3.93, 5.61, -1.965], [-1.965, 6.951, -1.965], [0.0, 0.049, -1.965], [-5.896, 6.951, -1.965], [0.0, 5.61, -1.965], [1.965, 6.951, -1.965], [-3.93, 4.171, 0.0], [-1.965, 8.293, 0.0], [-3.93, 9.732, 0.0], [-5.896, 8.293, 0.0], [0.0, 4.171, 0.0], [-1.965, 2.732, 0.0], [-3.93, 5.61, 1.965], [-1.965, 6.951, 1.965], [0.0, 0.049, 1.965], [-5.896, 6.951, 1.965], [0.0, 5.61, 1.965], [1.965, 6.951, 1.965], [-3.93, 4.171, 3.931], [-1.965, 8.293, 3.931], [-3.93, 9.732, 3.931], [-5.896, 8.293, 3.931], [0.0, 4.171, 3.931], [-1.965, 2.732, 3.931], [-3.932, 5.583, 5.924], [-1.981, 6.947, 5.886], [-0.0, 0.054, 5.896], [-5.891, 6.944, 5.86], [-0.014, 5.627, 5.897], [1.964, 6.962, 5.902], [-3.91, 9.721, 7.844], [-0.011, 4.207, 7.863], [-3.956, 4.14, 7.9], [-5.916, 8.357, 7.747], [-1.958, 2.748, 7.872], [-1.973, 8.233, 7.883], [-5.913, 7.033, 9.658], [-3.984, 5.63, 9.839], [-3.906, 11.17, 9.803], [-0.036, 5.626, 9.856], [1.978, 6.948, 9.826], [-1.999, 6.96, 9.868], [-5.767, 8.357, 11.59], [-3.651, 9.74, 11.856], [-4.878, 4.821, 12.0], [-1.502, 2.398, 11.917], [0.163, 4.352, 11.979], [-1.848, 6.986, 12.658], [-3.432, 3.278, 13.306], [-0.302, 0.59, 13.327], [-5.771, 6.684, 13.338], [-0.644, 3.422, 14.603], [-4.491, 8.763, 14.616], [-4.45, 5.132, 15.423], [0.52, 6.934, 15.461], [-2.315, 7.047, 15.584], [-0.368, 0.335, 16.058], [1.245, 4.366, 16.537], [-2.745, 8.867, 17.875], [-1.318, 5.465, 17.974], [-4.375, 5.772, 18.957], [1.005, 2.083, 18.138], [-3.257, 2.98, 18.481], [2.088, 5.657, 18.907], [0.356, 5.217, 21.849], [-5.053, 8.461, 21.379], [-6.834, 5.426, 20.856], [-1.099, 2.49, 21.19], [-3.213, 5.257, 21.864], [-1.13, 7.939, 21.015]]}}, {"contact_face": "(100)", "contact_strains_percent": [3.5, -0.9], "area_angstrom2": 109.3, "formula": "As34Ca36Ga57In16P32", "electron_barrier_eV": 1.06, "hole_barrier_eV": 0.75, "interface_energy_J_per_m2": -0.89, "k_mesh": [6, 2, 1], "largest_force_eV_per_angstrom": 0.103, "relaxation_settled": true, "thickest_mixed_layer_angstrom": 3.8, "contact_atoms": 52, "contact_atoms_over_3.6_angstrom_from_the_semiconductors": 19, "structure_from_the_learned_potential": {"lattice_angstrom": [[0.0, 5.561, 0.0], [-19.652, 0.0, 0.0], [2.676, 2.878, 39.131]], "species": ["As", "Ca", "As", "In", "In", "In", "In", "Ca", "Ca", "As", "Ca", "Ca", "Ca", "P", "As", "Ga", "Ca", "Ca", "P", "P", "Ga", "P", "P", "P", "Ga", "Ga", "Ga", "Ga", "Ga", "Ga", "As", "Ga", "Ga", "Ga", "As", "As", "As", "As", "Ga", "P", "Ga", "P", "Ga", "P", "Ga", "P", "Ga", "P", "As", "Ga", "As", "Ga", "As", "Ga", "As", "Ga", "As", "Ga", "Ga", "P", "Ga", "P", "Ga", "P", "Ga", "P", "Ga", "P", "As", "Ga", "As", "Ga", "As", "Ga", "As", "Ga", "As", "Ga", "Ga", "P", "Ga", "P", "Ga", "P", "Ga", "P", "Ga", "P", "As", "Ga", "As", "Ga", "As", "Ga", "As", "Ga", "As", "Ga", "Ga", "P", "Ga", "P", "Ga", "P", "Ga", "P", "Ga", "P", "As", "As", "As", "As", "As", "Ga", "Ga", "Ga", "Ga", "Ga", "Ga", "Ga", "Ga", "Ga", "P", "P", "P", "P", "Ga", "P", "Ca", "Ga", "Ca", "Ca", "As", "Ca", "Ca", "Ca", "Ca", "P", "As", "As", "As", "Ca", "As", "In", "In", "In", "In", "Ca", "Ca", "Ca", "Ca", "Ca", "Ca", "In", "In", "In", "In", "Ca", "Ca", "Ca", "Ca", "Ca", "Ca", "Ca", "Ca", "In", "In", "In", "In", "Ca", "Ca", "Ca", "Ca", "Ca", "Ca"], "cartesian_positions_angstrom": [[-5.222, 1.909, -14.775], [-3.631, 4.552, -14.755], [-13.464, 1.786, -14.608], [-0.38, 4.011, -14.228], [-18.215, 1.615, -14.557], [-9.656, 4.789, -14.312], [-8.096, 1.949, -14.638], [-13.061, 4.562, -14.086], [-15.454, 1.656, -12.485], [-15.476, 4.431, -12.301], [-0.803, 1.085, -12.376], [-11.672, 1.775, -12.142], [-4.366, 2.175, -12.022], [-11.048, 4.482, -12.046], [-3.53, 4.934, -11.926], [-1.385, 3.864, -11.413], [-18.062, 3.911, -11.335], [-8.381, 3.255, -11.377], [-17.769, 1.27, -10.051], [-13.644, 1.299, -10.005], [-15.564, 5.464, -9.984], [-5.994, 1.622, -9.798], [-2.009, 1.744, -9.76], [-9.806, 1.42, -9.782], [-11.639, 5.443, -9.859], [-0.292, 5.6, -9.694], [-4.002, 5.83, -9.69], [-7.814, 0.136, -9.81], [-17.686, 2.578, -7.986], [-13.72, 2.581, -8.0], [-15.708, 4.036, -8.002], [-9.805, 2.7, -7.818], [-5.911, 2.82, -7.789], [-1.957, 2.875, -7.724], [-11.792, 4.079, -7.884], [-3.942, 4.278, -7.824], [-7.876, 4.212, -7.849], [-19.592, 4.183, -7.775], [-15.707, -0.034, -5.975], [-17.646, 1.378, -5.928], [-11.809, 0.018, -5.928], [-13.771, 1.36, -5.941], [-7.874, 0.072, -5.876], [-9.843, 1.376, -5.868], [-3.945, 0.099, -5.846], [-5.904, 1.421, -5.875], [0.041, 0.087, -5.845], [-1.957, 1.401, -5.876], [-15.722, 4.171, -3.931], [-17.687, 2.732, -3.931], [-11.791, 4.171, -3.931], [-13.756, 2.732, -3.931], [-7.861, 4.171, -3.931], [-9.826, 2.732, -3.931], [-3.93, 4.171, -3.931], [-5.896, 2.732, -3.931], [0.0, 4.171, -3.931], [-1.965, 2.732, -3.931], [-15.722, 0.049, -1.965], [-17.687, 1.39, -1.965], [-11.791, 0.049, -1.965], [-13.756, 1.39, -1.965], [-7.861, 0.049, -1.965], [-9.826, 1.39, -1.965], [-3.93, 0.049, -1.965], [-5.896, 1.39, -1.965], [0.0, 0.049, -1.965], [-1.965, 1.39, -1.965], [-15.722, 4.171, 0.0], [-17.687, 2.732, 0.0], [-11.791, 4.171, 0.0], [-13.756, 2.732, 0.0], [-7.861, 4.171, 0.0], [-9.826, 2.732, 0.0], [-3.93, 4.171, 0.0], [-5.896, 2.732, 0.0], [0.0, 4.171, 0.0], [-1.965, 2.732, 0.0], [-15.722, 0.049, 1.965], [-17.687, 1.39, 1.965], [-11.791, 0.049, 1.965], [-13.756, 1.39, 1.965], [-7.861, 0.049, 1.965], [-9.826, 1.39, 1.965], [-3.93, 0.049, 1.965], [-5.896, 1.39, 1.965], [0.0, 0.049, 1.965], [-1.965, 1.39, 1.965], [-15.722, 4.171, 3.931], [-17.687, 2.732, 3.931], [-11.791, 4.171, 3.931], [-13.756, 2.732, 3.931], [-7.861, 4.171, 3.931], [-9.826, 2.732, 3.931], [-3.93, 4.171, 3.931], [-5.896, 2.732, 3.931], [0.0, 4.171, 3.931], [-1.965, 2.732, 3.931], [-15.702, 0.041, 5.9], [-17.685, 1.352, 5.899], [-11.796, 0.106, 5.84], [-13.754, 1.417, 5.888], [-7.838, 0.076, 5.873], [-9.815, 1.416, 5.886], [-3.964, -0.004, 5.934], [-5.895, 1.405, 5.921], [-0.009, -0.003, 5.935], [-1.988, 1.325, 5.883], [-7.854, 4.284, 7.888], [-15.686, 4.157, 7.86], [-11.783, 4.328, 7.83], [-3.965, 4.06, 7.905], [-0.006, 4.056, 7.89], [-9.834, 2.91, 7.724], [-17.649, 2.593, 7.898], [-13.684, 2.759, 7.858], [-1.968, 2.592, 7.868], [-5.972, 2.672, 7.95], [-15.204, -0.044, 9.869], [-8.116, 5.743, 9.896], [-4.068, 5.554, 9.806], [-11.635, 5.757, 9.847], [-9.836, 1.835, 9.832], [-17.523, 1.392, 9.945], [-2.102, 1.332, 9.871], [-13.553, 1.639, 9.94], [-0.634, 4.993, 10.094], [-6.018, 1.405, 10.027], [-17.521, 4.196, 10.638], [-9.923, 4.09, 11.032], [-19.678, 1.818, 11.786], [-6.742, 3.752, 11.749], [-3.774, 4.429, 12.062], [-13.11, 3.854, 12.088], [-15.802, 1.14, 12.335], [-3.845, 1.676, 12.31], [-10.224, 1.108, 12.7], [-18.208, 5.186, 13.436], [-16.372, 3.693, 13.681], [-13.12, 1.025, 13.53], [-10.066, 3.851, 13.573], [-1.563, 4.67, 14.104], [-1.13, 1.913, 14.52], [-6.718, 1.761, 14.468], [-4.996, 4.662, 14.572], [-17.925, 1.745, 14.927], [-12.072, 4.855, 15.284], [-17.938, 4.525, 16.193], [-8.139, 4.614, 15.55], [-14.379, 2.24, 15.843], [-3.765, 1.905, 16.059], [-0.59, 1.848, 17.503], [-10.588, 2.032, 16.959], [-17.038, 1.803, 17.903], [-7.306, 1.891, 17.476], [-12.161, 4.739, 18.11], [-2.246, 4.64, 17.898], [-15.344, 4.664, 18.642], [-5.485, 4.69, 18.059], [-18.921, 4.642, 19.548], [-9.052, 4.726, 19.279], [-13.256, 1.903, 19.832], [-3.515, 1.904, 19.636], [-16.85, 1.752, 21.329], [-7.016, 1.944, 20.733], [-20.142, 1.917, 21.131], [-10.2, 1.894, 21.03], [-15.115, 4.513, 21.694], [-5.434, 4.739, 21.336], [-11.862, 4.652, 21.873], [-2.238, 4.716, 21.506], [-18.494, 4.484, 23.06], [-8.359, 4.737, 22.976], [-14.009, 1.765, 24.059], [-4.184, 2.015, 23.259]]}, "structure_relaxed_in_r2scan": {"lattice_angstrom": [[0.0, 5.561, 0.0], [-19.652, 0.0, 0.0], [2.675, 2.857, 39.198]], "species": ["As", "Ca", "As", "In", "In", "In", "In", "Ca", "Ca", "As", "Ca", "Ca", "Ca", "P", "As", "Ga", "Ca", "Ca", "P", "P", "Ga", "P", "P", "P", "Ga", "Ga", "Ga", "Ga", "Ga", "Ga", "As", "Ga", "Ga", "Ga", "As", "As", "As", "As", "Ga", "P", "Ga", "P", "Ga", "P", "Ga", "P", "Ga", "P", "As", "Ga", "As", "Ga", "As", "Ga", "As", "Ga", "As", "Ga", "Ga", "P", "Ga", "P", "Ga", "P", "Ga", "P", "Ga", "P", "As", "Ga", "As", "Ga", "As", "Ga", "As", "Ga", "As", "Ga", "Ga", "P", "Ga", "P", "Ga", "P", "Ga", "P", "Ga", "P", "As", "Ga", "As", "Ga", "As", "Ga", "As", "Ga", "As", "Ga", "Ga", "P", "Ga", "P", "Ga", "P", "Ga", "P", "Ga", "P", "As", "As", "As", "As", "As", "Ga", "Ga", "Ga", "Ga", "Ga", "Ga", "Ga", "Ga", "Ga", "P", "P", "P", "P", "Ga", "P", "Ca", "Ga", "Ca", "Ca", "As", "Ca", "Ca", "Ca", "Ca", "P", "As", "As", "As", "Ca", "As", "In", "In", "In", "In", "Ca", "Ca", "Ca", "Ca", "Ca", "Ca", "In", "In", "In", "In", "Ca", "Ca", "Ca", "Ca", "Ca", "Ca", "Ca", "Ca", "In", "In", "In", "In", "Ca", "Ca", "Ca", "Ca", "Ca", "Ca"], "cartesian_positions_angstrom": [[-5.048, 1.807, -14.841], [-3.675, 4.516, -14.745], [-13.435, 1.796, -14.574], [-0.466, 3.913, -14.205], [-18.219, 1.705, -14.581], [-9.589, 4.857, -14.193], [-8.018, 1.994, -14.678], [-13.045, 4.575, -14.091], [-15.456, 1.674, -12.464], [-15.455, 4.444, -12.305], [-0.791, 1.011, -12.394], [-11.707, 1.814, -12.073], [-4.405, 2.123, -12.041], [-11.068, 4.511, -12.046], [-3.486, 4.885, -11.916], [-1.383, 3.798, -11.345], [-18.025, 3.901, -11.314], [-8.332, 3.116, -11.397], [-17.755, 1.262, -10.032], [-13.651, 1.289, -9.963], [-15.552, 5.453, -9.971], [-6.0, 1.611, -9.804], [-2.005, 1.754, -9.784], [-9.813, 1.41, -9.764], [-11.616, 5.431, -9.83], [-0.276, 5.624, -9.674], [-4.022, 5.828, -9.701], [-7.811, 0.066, -10.01], [-17.688, 2.58, -7.973], [-13.714, 2.586, -7.973], [-15.708, 4.039, -7.988], [-9.778, 2.697, -7.815], [-5.943, 2.822, -7.807], [-1.968, 2.878, -7.73], [-11.783, 4.072, -7.855], [-3.952, 4.282, -7.828], [-7.885, 4.245, -7.891], [-19.595, 4.183, -7.772], [-15.709, -0.023, -5.968], [-17.653, 1.38, -5.918], [-11.803, 0.028, -5.922], [-13.771, 1.363, -5.924], [-7.869, 0.06, -5.894], [-9.834, 1.373, -5.861], [-3.953, 0.106, -5.853], [-5.908, 1.427, -5.881], [0.031, 0.09, -5.845], [-1.962, 1.406, -5.878], [-15.722, 4.171, -3.931], [-17.687, 2.732, -3.931], [-11.791, 4.171, -3.931], [-13.756, 2.732, -3.931], [-7.861, 4.171, -3.931], [-9.826, 2.732, -3.931], [-3.93, 4.171, -3.931], [-5.896, 2.732, -3.931], [0.0, 4.171, -3.931], [-1.965, 2.732, -3.931], [-15.722, 0.049, -1.965], [-17.687, 1.39, -1.965], [-11.791, 0.049, -1.965], [-13.756, 1.39, -1.965], [-7.861, 0.049, -1.965], [-9.826, 1.39, -1.965], [-3.93, 0.049, -1.965], [-5.896, 1.39, -1.965], [0.0, 0.049, -1.965], [-1.965, 1.39, -1.965], [-15.722, 4.171, 0.0], [-17.687, 2.732, 0.0], [-11.791, 4.171, 0.0], [-13.756, 2.732, 0.0], [-7.861, 4.171, 0.0], [-9.826, 2.732, 0.0], [-3.93, 4.171, 0.0], [-5.896, 2.732, 0.0], [0.0, 4.171, 0.0], [-1.965, 2.732, 0.0], [-15.722, 0.049, 1.965], [-17.687, 1.39, 1.965], [-11.791, 0.049, 1.965], [-13.756, 1.39, 1.965], [-7.861, 0.049, 1.965], [-9.826, 1.39, 1.965], [-3.93, 0.049, 1.965], [-5.896, 1.39, 1.965], [0.0, 0.049, 1.965], [-1.965, 1.39, 1.965], [-15.722, 4.171, 3.931], [-17.687, 2.732, 3.931], [-11.791, 4.171, 3.931], [-13.756, 2.732, 3.931], [-7.861, 4.171, 3.931], [-9.826, 2.732, 3.931], [-3.93, 4.171, 3.931], [-5.896, 2.732, 3.931], [0.0, 4.171, 3.931], [-1.965, 2.732, 3.931], [-15.701, 0.033, 5.903], [-17.677, 1.345, 5.879], [-11.791, 0.119, 5.834], [-13.751, 1.421, 5.884], [-7.842, 0.081, 5.871], [-9.81, 1.427, 5.891], [-3.955, 0.011, 5.927], [-5.895, 1.406, 5.912], [-0.001, -0.0, 5.928], [-1.98, 1.334, 5.88], [-7.842, 4.291, 7.889], [-15.689, 4.158, 7.873], [-11.787, 4.348, 7.818], [-3.954, 4.066, 7.887], [0.019, 4.061, 7.866], [-9.835, 2.922, 7.733], [-17.649, 2.554, 7.892], [-13.681, 2.769, 7.848], [-1.951, 2.61, 7.863], [-5.958, 2.672, 7.937], [-15.164, -0.032, 9.889], [-8.099, 5.784, 9.9], [-4.027, 5.536, 9.797], [-11.622, 5.793, 9.84], [-9.825, 1.887, 9.897], [-17.536, 1.322, 9.936], [-2.054, 1.314, 9.843], [-13.542, 1.66, 9.92], [-0.53, 5.009, 10.084], [-5.972, 1.402, 10.0], [-17.436, 4.102, 10.607], [-9.945, 4.106, 11.037], [-19.658, 1.887, 11.783], [-6.729, 3.699, 11.721], [-3.768, 4.453, 12.073], [-13.138, 3.771, 12.134], [-15.854, 1.035, 12.419], [-3.76, 1.705, 12.245], [-10.182, 1.056, 12.73], [-18.281, 5.192, 13.423], [-16.561, 3.6, 13.592], [-13.14, 0.994, 13.5], [-10.155, 3.791, 13.589], [-1.556, 4.685, 14.146], [-1.246, 1.918, 14.438], [-6.797, 1.721, 14.426], [-5.039, 4.693, 14.518], [-18.09, 1.726, 14.942], [-12.144, 4.813, 15.298], [-17.757, 4.508, 16.168], [-8.21, 4.568, 15.566], [-14.3, 2.076, 15.915], [-3.806, 1.919, 16.038], [-0.609, 1.834, 17.449], [-10.566, 2.026, 17.004], [-17.01, 1.77, 17.864], [-7.305, 1.865, 17.486], [-12.123, 4.759, 18.121], [-2.275, 4.629, 17.841], [-15.287, 4.663, 18.68], [-5.5, 4.686, 18.083], [-18.929, 4.616, 19.508], [-9.034, 4.713, 19.318], [-13.222, 1.898, 19.959], [-3.53, 1.899, 19.635], [-16.9, 1.731, 21.353], [-7.03, 1.934, 20.724], [-20.181, 1.895, 21.164], [-10.174, 1.89, 21.214], [-15.123, 4.504, 21.736], [-5.453, 4.746, 21.338], [-11.839, 4.657, 21.986], [-2.287, 4.711, 21.502], [-18.687, 4.473, 23.094], [-8.366, 4.695, 23.019], [-13.96, 1.838, 24.104], [-4.184, 2.056, 23.214]]}}], "notes_on_the_results": {"notes": ["in cells 1, 2 and 3 the two interfaces together are rich in the semiconductor's anions, as the search could choose among a face's endings and add atoms; a real contact with fewer to draw on could have another barrier", "in all of its cells the two crystals have mixed, so the interface isn't abrupt: the barrier there is that of the mixed layer found, and not of the contact's own crystal and face, and the interface energy includes the heat of that reaction, as far as this thin cell and short search let it go", "the search could add or remove atoms at the chemical potentials given, as if from a reservoir, and the interface energy includes what that gained; had the two crystals been their only source, with pure elements left over or the alloy's proportions shifted, the same cells would give −0.54 J/m², or less if those elements reacted in turn", "in cell 2 the thin contact has sheared, changed its structure or lost its order, as most atoms in its middle have left its crystal's sites, and the interface energy includes what that gained"]}, "run_times": ["structure search with the learned potential PET-MAD, 3 runs (106 to 175 atoms): 349 to 501 s each on 16 vCPUs (Intel Xeon).", "r²SCAN relaxation in our DFT code (106 atoms): 73 s on 16 vCPUs (AMD EPYC).", "r²SCAN single point in our DFT code (106 atoms): 382 s on 16 vCPUs (AMD EPYC).", "r²SCAN relaxation in our DFT code (175 atoms): 178 s on 60 vCPUs (AMD EPYC).", "r²SCAN single point in our DFT code (175 atoms): 216 s on 60 vCPUs (Intel Xeon).", "structure search with the learned potential PET-MAD (111 atoms): 448 s on 16 vCPUs (Intel Xeon).", "r²SCAN relaxation of a contact's cell in our DFT code (111 atoms): 98 s on 16 vCPUs (Intel Xeon).", "r²SCAN single point of a contact's cell in our DFT code (111 atoms): 120 s on 32 vCPUs (Intel Xeon).", "r²SCAN single point of the bulk semiconductor in our DFT code (4 atoms): 4 s on 16 vCPUs (AMD EPYC).", "r²SCAN single points of the bulk references in our DFT code, 7 runs (1 to 12 atoms): 3 to 11 s each on 8 vCPUs (AMD EPYC, Intel Xeon)."]}